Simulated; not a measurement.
{"subject": "Segregation of C to the coincidence interface of Ru(0001) with O-terminated α-quartz SiO2(0001)", "series": ["Guests at the coincidence interface of Ru(0001) with O-terminated α-quartz SiO2(0001), in which the guest changes", "C at the interfaces of Ru (hcp), in which the other material or the faces that meet changes"], "method": "Plane-wave PAW r²SCAN, at a cutoff of 540 eV, with no spin–orbit coupling, zero-point energy or entropy. The periodic cell has 159 sites and one guest for every 0.82 nm² of the interface, 9.8 Å from its images. Its size is fixed, and its second interface, whose atoms are held, is 14.3 Å away across the Ru. The learned potential PET-MAD proposed forms at the interface from 112 starts. r²SCAN relaxed 7 of those forms, mostly the likeliest to be lowest. The perfect crystal, in a cell of 96 sites, was searched likewise. The starts had the guest both on sites and in holes, and an atom that it replaces goes to the perfect crystal. One of the forms at the interface came instead from our search for this guest's hops. A guest beside a vacancy wasn't tried, and a large one may lie lower there. Nor was it tried on the sites of the SiO2 or inside that, where it may lie lower. Relaxations ran to 0.015 eV/Å, looser than the program's default, on 6 k-points with a Gaussian smearing of 0.25 eV. Each energy is a single point on 31 k-points, at a smearing of 0.15 eV, with a search for lower electronic states, extrapolated to no smearing. In those the program solves a few k-points and interpolates to the rest, which isn't its default, and the search's trials take a coarser mesh. The other cells' meshes are about as dense. The other methods are such single points on r²SCAN's lowest structures, scaled to their own volume of Ru: PBEsol (510 eV, lengths × 0.9954) and RPBE (510 eV, lengths × 1.0116). Neighbours are an element's atoms up to 1.25 times as far as its nearest. A segregation energy is a form's energy less that of the guest's lowest form in the perfect crystal, so a negative one means that the interface binds it. Whether the guest would dissolve or precipitate isn't tested.", "known_errors": "In our tests on 6 cases at interfaces, twice the area moved the lowest segregation energy by 0.04 eV on average (8% of the mean size, and at most 0.11 eV), and the change in the work of separation by 0.07 eV on average (8% of the mean size, and at most 0.18 eV). Harder searches on other potentials found a form over 0.05 eV lower, in the bulk or at the interface, in none of 20 random cases, and on the faces in 4 of 20. None of those tests had a compound wire or SiO2. ", "lab_check": "Too few measurements could be compared to pass or fail our segregation energies at interfaces. Against the only one, a loosely measured enthalpy at Al's interface with Al₂O₃, r²SCAN bound the guest too weakly, by 57% of the measured size.", "clean_interface": {"method": "r²SCAN", "surface_cells_of_wire_and_partner": [13, 4], "angle_between_their_shortest_lattice_vectors_deg": 13.9, "wire_strain_percent": 0, "partner_principal_strains_percent": [-0.9, -0.9], "wire_thickness_A": 14.3, "partner_thickness_A": 11.2, "wire_atoms_in_a_full_layer": 13, "wire_atoms_added_at_the_interface": 0, "wires_outer_layers": [{"atoms": 13, "spacing_from_the_partners_first_layer_A": 1.63}], "pairs_across_the_interface": {"Ru-O": {"shortest_A": 1.97, "within_2.54_A": {"pairs_per_nm2": 19.4, "mean_A": 2.16}}, "Ru-Si": {"shortest_A": 2.73, "within_3.08_A": {"pairs_per_nm2": 4.9, "mean_A": 2.97}}}, "work_of_parting_one_layer_within_the_wire_J_m2": 5.56, "bonds_that_the_partners_bare_face_formed_A": {"O-O": [1.61, 1.61, 1.61, 1.61]}, "found_by": "learned potentials' searches over translations and the number of the wire's atoms, with the lowest forms relaxed in r²SCAN. The orientation and termination were chosen, and the interface was kept sharp."}, "in_the_perfect_crystal": [{"form": "interstitial", "r²SCAN": {"nearest_site_of_the_clean_cell_A": 1.89, "guest_to_neighbours_A": {"Ru": [2.0, 2.0, 2.0, 2.0, 2.0, 2.0]}, "guest_Voronoi_volume_A3": 8.0, "largest_move_of_the_host_A": 0.11, "guest_Bader_charge_e": -0.9}}, {"form": "off its site, with one Ru site left empty 1.6 Å away", "r²SCAN": {"site_without_the_guest": {"neighbours": "12 Ru at a mean 2.67 Å", "Voronoi_volume_A3": 13.5}, "guest_off_that_site_A": 1.59, "guest_to_neighbours_A": {"Ru": [1.97, 1.97, 1.98, 1.98, 2.2]}, "guest_Voronoi_volume_A3": 11.5, "largest_move_of_the_host_A": 0.08, "guest_Bader_charge_e": -0.77, "above_the_lowest_eV": 1.9}}], "at_the_interface": [{"form": "interstitial, 0.6 Å from the plane, towards the SiO2", "such_places_per_nm2": 1.21, "r²SCAN": {"nearest_site_of_the_clean_cell_A": 0.9, "guest_to_neighbours_A": {"O": [1.31]}, "guest_Voronoi_volume_A3": 10.1, "largest_move_of_the_host_A": 0.83, "guest_Bader_charge_e": 0.27, "segregation_energy_eV": -1.44}}, {"form": "interstitial, 0.3 Å from the plane, towards the SiO2", "such_places_per_nm2": 1.21, "r²SCAN": {"nearest_site_of_the_clean_cell_A": 1.03, "guest_to_neighbours_A": {"O": [1.32]}, "guest_Voronoi_volume_A3": 8.9, "largest_move_of_the_host_A": 0.88, "guest_Bader_charge_e": 0.25, "segregation_energy_eV": -1.15}}, {"form": "interstitial, 1.5 Å from the plane", "such_places_per_nm2": 1.21, "r²SCAN": {"nearest_site_of_the_clean_cell_A": 1.68, "guest_to_neighbours_A": {"Ru": [1.95, 1.96, 1.98, 2.0, 2.14, 2.19]}, "guest_Voronoi_volume_A3": 8.5, "largest_move_of_the_host_A": 0.32, "guest_Bader_charge_e": -0.85, "segregation_energy_eV": -0.92}}, {"form": "off its site, 1.5 Å from the plane, with one Ru site left empty 1.6 Å away", "such_places_per_nm2": 1.21, "r²SCAN": {"site_without_the_guest": {"neighbours": "2 O at a mean 2.10 Å, 9 Ru at a mean 2.71 Å and 1 Si at a mean 2.73 Å", "Voronoi_volume_A3": 12.5}, "guest_off_that_site_A": 1.58, "guest_to_neighbours_A": {"Ru": [1.93, 1.94, 2.02, 2.06, 2.08]}, "guest_Voronoi_volume_A3": 10.7, "largest_move_of_the_host_A": 0.9, "guest_Bader_charge_e": -0.8, "segregation_energy_eV": -0.89}}, {"form": "interstitial, 1.5 Å from the plane", "such_places_per_nm2": 1.21, "r²SCAN": {"nearest_site_of_the_clean_cell_A": 1.78, "guest_to_neighbours_A": {"Ru": [1.96, 1.96, 1.96, 2.05, 2.1, 2.13]}, "guest_Voronoi_volume_A3": 8.4, "largest_move_of_the_host_A": 0.8, "guest_Bader_charge_e": -0.87, "segregation_energy_eV": -0.86}}, {"form": "interstitial, 0.8 Å from the plane, towards the SiO2", "such_places_per_nm2": 1.21, "r²SCAN": {"nearest_site_of_the_clean_cell_A": 1.13, "guest_to_neighbours_A": {"O": [1.34, 1.38]}, "guest_Voronoi_volume_A3": 8.3, "largest_move_of_the_host_A": 1.12, "guest_Bader_charge_e": 0.93, "segregation_energy_eV": -0.67}}], "lowest_form": {"segregation_energy_eV": {"r²SCAN": -1.44, "PBEsol": -1.38, "RPBE": -1.28}, "agreement": "The methods agree on the sign. In r²SCAN, PBEsol and RPBE the interface binds the guest. They span 0.16 eV, or 11% of the largest."}, "cohesion": {"method": "The cell is parted between its two materials by 13 Å of vacuum, with a dipole correction, and relaxed. The change in the work of separation is the guest's energy on the faces less that in its lowest form at the interface (Rice and Wang's measure), so a positive one strengthens it and a negative one embrittles it. This is ideal brittle parting, with no plasticity, and it matters only as far as the guest gathers there. r²SCAN relaxed 2 of the potential's forms on the faces. The two materials stay joined at the cell's second interface.", "lab_check": "This sort missed its lab check, of the sign of a guest's effect on adhesion. With the guest in the lowest form that counted on either face, r²SCAN (in some cases r²SCAN+rVV10) had the right sign in 12 of 13 cases where it lowers a measured adhesion, and in 6 of 11 where it raises one (3 of 11 before we found values on oxides' faces unsound, and stopped counting them). With the guest kept on the wire's face those were 9 of 13 and 9 of 11. Most of the measurements are loose, and a bare face can be far more reactive than a real one.", "doubts": ["The bare oxygen-rich face is far more reactive than a real one, and the lowest way of pairing its oxygens wasn't searched for.", "Some of these results are doubtful; see the notes after them."], "with_the_guest_on_the_face_of_the_wire": {"form": "added, 1.0 Å beyond the outermost plane of the face of Ru", "r²SCAN": {"guest_to_neighbours_A": {"Ru": [1.92, 1.92, 1.92]}, "largest_move_of_the_host_A": 0.12, "guest_Bader_charge_e": -0.68, "change_in_work_function_eV": 0.18, "segregation_energy_eV": -1.75}, "change_in_work_of_separation_eV_per_guest": {"r²SCAN": -0.31, "PBEsol": -0.22, "RPBE": -0.28}, "at_this_coverage": {"r²SCAN": {"J_m2": -0.06, "percent_of_the_clean_work": -1.4}}, "agreement": "The methods agree on the sign. In r²SCAN, PBEsol and RPBE it lowers the work of this parting, which may not be the easiest. They span 0.09 eV, or 29% of the largest."}, "with_the_guest_on_the_face_of_the_other_material": "No value is given. That parting may be the easier one.", "notes_on_the_results": {"doubts": ["So its faces are metastable, and the value of a guest that disturbs them is unsure by up to about 3.3 eV."]}}, "structure": {"about": "The lowest form at the interface, relaxed in r²SCAN, in Å, from the guest outwards. The interface is normal to z.", "cell": [[9.465, 2.342, 0.0], [-6.761, 7.026, 0.0], [0.334, -0.033, 25.426]], "atoms": "C 0.00 0.00 0.00; O -0.23 -0.27 1.26; Ru -1.29 0.80 -1.25; Ru 0.14 -1.50 -1.35; Ru 1.42 0.86 -1.17; Si 0.23 -1.85 1.64; O 0.00 -2.76 0.31; O -2.74 0.56 0.31; O 2.18 2.10 0.34; O 1.78 -1.64 1.96; Ru -2.62 -1.52 -1.42; O 0.55 2.30 2.41; Ru 0.13 3.25 -1.41; Ru 2.94 -1.52 -1.38; Ru -1.20 -0.72 -3.41; Si 1.46 3.14 1.38; Ru 0.14 1.59 -3.38; O -0.63 -2.35 2.88; Ru 1.49 -0.73 -3.39; O -2.01 2.43 2.12; Si -3.24 1.78 1.31; Si -0.85 2.14 3.19; O -1.04 0.67 3.84; Ru -3.88 0.78 -1.48; O 0.64 4.19 0.44; Ru -1.24 -3.94 -1.18; Ru -2.64 3.16 -1.44; O -2.99 -2.60 1.82; Ru 1.53 -3.87 -1.34; Ru 2.83 3.06 -1.41; Si 2.72 -1.37 3.25; Ru 4.21 0.82 -1.39; O 4.43 0.80 0.57; Ru -2.57 1.62 -3.50; Ru 0.12 -3.11 -3.45; Si -2.21 -2.56 3.23; O 2.18 -0.19 4.22; Ru 2.84 1.60 -3.48; O -3.87 2.93 0.34; O 4.66 -1.77 0.36; O -4.27 1.16 2.37; O 4.17 -0.90 2.75; Si 4.92 -0.51 1.36; O -2.68 -1.33 4.17; Ru -2.52 -3.10 -3.40; Ru -3.93 -0.75 -3.46; Si -1.95 -0.10 4.93; Ru -1.22 3.92 -3.46; Ru 2.82 -3.08 -3.44; Ru 1.50 3.96 -3.41; Ru 4.18 -0.73 -3.45; O -0.91 3.17 4.42; O 2.72 -2.76 4.04; O 3.61 1.99 3.81; Ru -1.20 0.83 -5.54; Ru 0.15 -1.52 -5.54; Ru 1.48 0.82 -5.54; Si 2.93 1.06 4.94; Ru 5.50 -1.55 -1.46; O 0.54 -2.64 5.62; O -1.02 -0.62 6.13; O 1.79 1.88 5.72; Ru -2.56 -1.53 -5.57; Ru 0.15 3.16 -5.56; O -3.08 0.85 5.59; Ru 2.84 -1.52 -5.57; Si 1.78 -3.53 5.10; Ru -5.29 1.62 -3.43; Si -5.64 1.12 3.21; Ru -3.93 0.82 -5.58; Ru -1.21 -3.86 -5.56; Ru -2.57 3.18 -5.58; Ru 1.49 -3.86 -5.57; Si -0.01 -1.68 6.79; Ru 4.19 0.82 -5.57; O 4.04 0.55 6.00; O -6.85 1.55 2.23; O -5.60 2.17 4.43; O 0.78 4.21 6.25; O 1.21 -0.88 7.45; Si 1.58 2.97 6.90; Si -3.16 1.90 6.82; Ru -1.21 -0.74 -7.69; O -1.69 2.29 7.32; Ru 0.14 1.61 -7.69; Ru 1.49 -0.74 -7.69; O 5.09 -1.84 5.80; Ru 5.56 -1.51 -5.55; O -4.03 3.17 6.35; Ru -2.56 1.60 -7.70; Ru 0.14 -3.08 -7.70; O 7.08 -1.59 4.02; Si 4.73 -0.66 6.83; O -0.77 -2.56 7.91; Ru 2.84 1.60 -7.71; O 0.74 2.38 8.12; Si 6.40 -2.52 5.14; Ru -3.91 -0.74 -7.69; Ru -2.56 -3.09 -7.69; Ru -6.62 0.82 -5.57; Ru -1.21 3.94 -7.68; Ru 2.84 -3.08 -7.70; Ru 1.49 3.95 -7.70; Ru 4.20 -0.74 -7.69; O 3.73 -1.16 8.00; Si -0.76 2.11 8.63; Si 2.28 -0.87 8.65; O -3.93 1.34 8.12; Si -2.22 -2.60 8.63; Ru -5.27 1.60 -7.71; O -0.86 0.71 9.42; O 6.12 -0.20 7.48; O 2.24 0.52 9.47; O -6.43 1.02 7.49; Ru -1.21 0.82 -9.82; Ru 0.14 -1.52 -9.83; Ru 1.48 0.83 -9.83; O -2.50 -1.32 9.57; O 1.94 -2.04 9.77; Ru -2.55 -1.52 -9.84; O -1.09 3.28 9.73; Si -5.40 1.15 8.73; Ru 2.85 -1.51 -9.83; Ru 0.15 3.16 -9.85; Ru -3.91 0.83 -9.84; Ru -1.21 -3.86 -9.84; Ru -2.56 3.16 -9.83; Ru 1.49 -3.86 -9.84; Ru 4.20 0.82 -9.82; O -5.12 -0.07 9.80; Ru 5.55 -1.51 -9.83; Ru -0.85 0.75 11.40; Ru 0.54 -1.56 11.42; Ru 1.87 0.76 11.39; O -5.98 2.31 9.75; Ru -2.24 -1.52 11.46; Ru 0.38 3.13 11.41; Ru -6.63 0.82 -9.85; Ru 3.14 -1.61 11.48; Ru -0.95 -3.89 11.33; Ru -3.62 0.75 11.44; Ru -2.21 3.12 11.42; Ru -1.20 -0.75 -11.96; Ru 1.49 -0.72 -11.95; Ru 0.15 1.60 -11.99; O 7.20 -1.56 9.63; Ru 1.85 -3.90 11.38; Ru 4.53 0.82 11.45; Ru -2.56 1.59 -11.99; Ru 0.15 -3.09 -11.99; Ru 2.83 1.59 -11.97; Ru -3.91 -0.75 -11.94; Ru -2.55 -3.09 -11.98; Ru -1.23 3.95 -11.95; Ru 2.85 -3.09 -11.94; Ru 4.21 -0.75 -11.97; Ru 1.49 3.96 -12.00; Ru 5.93 -1.54 11.41; Ru -6.26 0.76 11.41; Ru -5.27 1.62 -11.98"}, "run_times": ["relaxations with the learned potential PET-MAD, which propose the guest's sites, 4 runs (96 to 159 atoms): 187 to 989 s each on 16 vCPUs (AMD EPYC).", "r²SCAN relaxation, 4 runs (96 to 159 atoms): 108 to 465 s each on 8 vCPUs (AMD EPYC).", "r²SCAN single point, with a search for lower electronic states, in the DFT code (96 atoms): 428 s on 16 vCPUs (AMD EPYC).", "r²SCAN single point, with a search for lower electronic states, in the DFT code, 7 runs (96 to 160 atoms): 39 to 86 s each on one H200.", "PBEsol stresses of the perfect crystal, for its lattice, in the DFT code (2 atoms): 13 s on 16 vCPUs (AMD EPYC).", "PBEsol single point, with a search for lower electronic states, in the DFT code, 2 runs (96 to 97 atoms): 361 to 731 s each on 8 vCPUs (AMD EPYC).", "RPBE stresses of the perfect crystal, for its lattice, in the DFT code (2 atoms): 13 s on 16 vCPUs (AMD EPYC).", "RPBE single point, with a search for lower electronic states, in the DFT code, 2 runs (96 to 97 atoms): 391 to 631 s each on 8 vCPUs (AMD EPYC).", "r²SCAN relaxation, 8 runs (159 to 160 atoms): 457 to 828 s each on 16 vCPUs (AMD EPYC, Intel Xeon).", "r²SCAN relaxation, 8 runs (159 to 160 atoms): 19 to 32 s each on one H100.", "r²SCAN single point, with a search for lower electronic states, in the DFT code, 5 runs (159 to 160 atoms): 58 to 87 s each on one H100.", "PBEsol single point, with a search for lower electronic states, in the DFT code, 3 runs (160 atoms): 28 to 48 s each on one H100.", "PBEsol single point, with a search for lower electronic states, in the DFT code, 2 runs (159 atoms): 25 to 33 s each on one H200.", "RPBE single point, with a search for lower electronic states, in the DFT code, 4 runs (159 to 160 atoms): 30 to 57 s each on one H100.", "r²SCAN relaxation (159 atoms): 20 s on one H200.", "RPBE single point, with a search for lower electronic states, in the DFT code (159 atoms): 42 s on one H200."]}